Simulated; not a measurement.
{"formula": "Ag3(NO3)2(N3)", "space_group": "Cmc2_1", "property": "effective masses", "method": {"name": "r²SCAN without spin–orbit coupling or phonons, as the bare bands' conductivity masses, averaged over each edge's carriers at 300 K", "program": "The DFT code and BoltzTraP2 26.3.1", "known_error": "In our tests against HSE06 with spin–orbit coupling, r²SCAN's mean masses were 8% off for the electrons of 12 semiconductors and 13% off for the holes of nine, which were mostly too light."}, "notes": ["A carrier's mass is the harmonic mean over directions.", "The distance to the next band is the least at one k-point, among the states within 0.1 eV of the edge.", "Coordinates of k are in the reciprocal axes of the conventional cell.", "The remaining notes are on the crystal's structure and ground state.", "r²SCAN makes azides too stable beside N₂. So an azide can seem stable though the real one would release energy by giving off N₂.", "r²SCAN puts Cu's and Ag's filled d levels too high, so such a compound's gap is typically 0.8 to 1.5 eV too narrow, and can close."], "caution": "Some of these results are doubtful; see the notes after them.", "values": {"electron_mass_mₑ": 2.2, "electron_masses_by_direction_mₑ": {"along c": 1.1, "along b": 2.7, "along a": 16}, "electron_density_of_states_mass_mₑ": 3.9, "effective_density_of_conduction_states_at_300_K_per_cm3": 1.9e+20, "conduction_bottom_at": "near k = (0, 0.47, 0)", "distance_to_the_next_conduction_band_eV": 0.04, "hole_mass_mₑ": 2.7, "hole_masses_by_direction_mₑ": {"along c": 1.1, "along b": 6.4, "along a": 20}, "hole_density_of_states_mass_mₑ": 5.1, "effective_density_of_valence_states_at_300_K_per_cm3": 2.9e+20, "valence_top_at": "zone-boundary point k = (1, 0, 0)", "distance_to_the_next_valence_band_eV": 0.0}, "structure": {"cell": {"a": 13.205, "b": 5.857, "c": 9.278}, "sites": [["Ag", "4a", 0, 0.0774, 0], ["Ag", "8b", 0.1374, 0.4087, 0.4387], ["N", "4a", 0, 0.2939, 0.5876], ["N", "4a", 0, 0.3234, 0.713], ["N", "4a", 0, 0.3585, 0.8378], ["N", "8b", 0.1979, 0.1288, 0.1697], ["O", "8b", 0.1122, 0.1676, 0.2238], ["O", "8b", 0.2016, 0.0614, 0.0399], ["O", "8b", 0.2235, 0.3416, 0.7399]], "relaxed_in": "r²SCAN", "starting_structure": "a measured one from the Crystallography Open Database"}, "ground_state": {"method": "r²SCAN", "program": "dft", "energy_above_hull_meV_per_atom": 168, "magnetic_order": "none"}, "notes_on_the_results": {"notes": ["HSE06 puts the conduction bottom at zone-boundary point k = (0.5, 0.5, 0), so the electrons' masses may differ from these."]}, "run_times": {"this_property": ["r²SCAN single point with band energies, 5 runs (28 atoms, 45 k-points): from 9 s (bands at 40 k-points) to 66 s (bands at 320 k-points) on 16 vCPUs (AMD EPYC), summing to 3.8 min.", "r²SCAN single point with band energies (28 atoms, 45 k-points, bands at 1 k-point): 11 s on 4 vCPUs (AMD EPYC).", "BoltzTraP2, band interpolation and Boltzmann transport (28 atoms, 8 bands, 484 irreducible k-points): 6 s on 4 vCPUs (AMD EPYC).", "Together these used 62 vCPU-minutes."]}}